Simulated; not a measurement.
{"formula": "La2AlCrO6", "space_group": "C2/m", "property": "band gap and magnetic moments under pressure", "method": {"name": "r²SCAN+U (U = 1 eV on Cr), from cells of slightly less and more volume with the shape and atoms relaxed, at 0 K", "program": "dft", "known_error": "In our tests of r²SCAN on nine mostly stiff crystals without moments, the gap's dE/d ln V was on average 1.0 eV from the measured one and its dE/dP 7 meV per GPa, though a soft crystal's error per GPa can be many times that, and those tests say nothing of a magnet's slopes."}, "notes": ["The remaining notes are on the crystal's structure and ground state.", "In our tests on oxides, the gap in r²SCAN with a U missed measured ones by 0.5 eV on average, and was about as often too wide as too narrow.", "r²SCAN+U can choose the wrong magnetic order, or give one to a crystal that really has none."], "caution": "Some of these results are doubtful; see the notes after them.", "structure": {"cell": {"a": 9.405, "b": 5.421, "c": 5.466, "beta": 125.47}, "sites": [["La", "4i", 0.2501, 0, 0.7532], ["Al", "2a", 0, 0, 0], ["Cr", "2d", 0, 0.5, 0.5], ["O", "4i", 0.2449, 0, 0.304], ["O", "8j", 0.0312, 0.2455, 0.7866]], "relaxed_in": "r²SCAN+U (U = 1 eV on Cr)", "starting_structure": "a calculated one from the Alexandria database"}, "values": {"gap_slope_with_pressure_meV_per_GPa": null, "gap_slope_with_log_volume_eV": null, "least_direct_gap_slope_with_log_volume_eV": -2.84, "log_moment_slope_with_log_volume": 0.17, "hydrostatic_bulk_modulus_GPa": 196}, "ground_state": {"method": "r²SCAN+U", "program": "dft", "energy_above_hull_meV_per_atom": 5, "band_gap_eV": 3.38, "magnetic_order": "antiferromagnetic"}, "notes_on_the_results": {"notes": ["With 2% less and more volume (steps of 0.02 in ln V), and the shape and atoms relaxed, in the same magnetic order, the pressure changes by +4.09 and −3.74 GPa, which is a bulk modulus of 196 GPa. Each 1% of volume changes a by 0.33%, b by 0.34% and c by 0.31%, and the angles too.", "The r²SCAN+U gap changes by −93 meV when squeezed and by +42 meV when stretched. Those make no single slope, as the bottom of the conduction bands moves to another k-point when stretched. The squeezed side alone gives a dE/d ln V of 4.64 eV and the stretched side 2.10, and neither counts as a result.", "The least direct gap changes by +56 meV when squeezed and by −58 meV when stretched, so its dE/d ln V is −2.84 eV and its dE/dP is 14.5 meV per GPa.", "The integral of the spin density's size, which is 0.32 μB per atom, changes by −0.34% when squeezed and by +0.35% when stretched, so d ln m/d ln V is 0.17.", "Its elastic constants didn't settle whether the structure is mechanically stable, and these results are for it with its symmetry kept.", "The remaining notes are on the crystal's structure and ground state.", "The crystal's relaxation began in space group P2_1/c with 20 atoms in the primitive cell, and ended within 0.03 Å of the higher symmetry of space group C2/m.", "In its magnetic order, a distortion shifts atoms by up to 0.01 Å, which is averaged out in the structure that is given."]}, "run_times": {"this_property": ["r²SCAN+U relaxation in a fixed cell, 9 runs (40 atoms, 90 k-points, spin-polarised): from 50 s (1 step) to 2.7 min (4 steps) on 16 vCPUs (Intel Xeon), summing to 15 min.", "r²SCAN+U single point, 3 runs (20 atoms, spin-polarised): from 16 s (180 k-points) to 24 s (192 k-points) on 16 vCPUs (Intel Xeon), summing to 61 s.", "r²SCAN+U single point with band energies, 3 runs (20 atoms, bands at 94 k-points, spin-polarised): from 28 s to 44 s (both of those: 192 k-points) on 16 vCPUs (Intel Xeon), summing to 1.7 min.", "Together these used 4.8 vCPU-hours."]}}